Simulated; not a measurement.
{"fragment": "Ir(CH2CCH2)", "formula": "IrC3H4", "covered_by": "N*, 6 in the cell, or 5.8 a nm²", "face": "Ir(111)", "about": "Part of a network of reactions for the thermal atomic layer deposition of Ir on itself. The slab was cut from the crystal at rev-vdW-DF2's lattice (a = 3.859 Å), and is 11.1 Å thick, with its lowest 67% of atoms held. In rev-vdW-DF2's tests of this slab with Cl, CO and an adatom, a finer k-mesh than the energies' moved an energy of adsorption by up to 0.02 eV (1.0%), a wider cell (where the site was the same) by 0.05 eV (2.3%), and more held layers by 0.06 eV (2.9%), where the percentages are of those energies' mean size.", "method": "Plane-wave PAW DFT in our DFT code. rev-vdW-DF2 made the structures and vibrations, from starts that learned potentials proposed, and r²SCAN+rVV10, optB88-vdW and RPBE are single points on those structures. optB88-vdW is close kin to rev-vdW-DF2, so their agreement shows little. RPBE has no dispersion, so it binds large fragments too weakly, to the slab and to each other. A star marks what is adsorbed. Energies are electronic, with no zero-point energy unless they say so. PET-MAD ran with D3 dispersion. The slab is Ir96, with its lowest 64 atoms held, in a cell of 1.03 nm² by 30 Å, with a dipole correction. Its k-mesh is 2×2 shifted for structures and 3×3 shifted for energies, which are extrapolated from a Gaussian smearing of 0.2 eV. Each energy had a search for lower electronic states. rev-vdW-DF2's also tested for a magnet, and the other methods have spin only where it found one. In a bond or a structure the slab's atoms are marked (s) and the layer's (l), and z is from the slab's highest atom under the layer alone. Atoms count as bonded within 1.22 times the sum of their covalent radii plus 0.1 Å, and hollows of different stacking aren't told apart. Wavenumbers are with the slab held still, so by the reduced mass the stretch of a bond to one of its atoms is too low, by up to about half where that atom is much the lighter. The layer is held still too, so the stretch of a heavy atom's bond to one of its light atoms can be several times too low. The layer's copies are spectators, and whatever the equation names is added to them. Every structure has that same count, which stay whole on the slab but are arranged anew, and its energy is taken against the layer alone, as its own search arranged it, which needn't be the lowest way. What is added can squeeze the spectators into the rest of a small cell, which can cost more than on a wide face at this coverage. Only a metal atom that is added, bare or in a complex, may bond to spectators, and not if one of its ligands is their like. Any other bond to one counts as another species, and so as another step. Whether such a layer would form, or last at a process's temperature, isn't tested here.", "the_layer_alone_in_rev-vdW-DF2": {"copies_by_their_bonds": {"N to 3 Ir": 6}}, "known_errors": ["Against 9 binding energies of H, O and small molecules on Ru, Rh and Ir, derived from measurements, the mean absolute error was 0.33 eV (29% of the mean size) in rev-vdW-DF2, 0.49 (43%) in r²SCAN+rVV10, 0.33 (29%) in optB88-vdW and 0.29 (25%) in RPBE. In rev-vdW-DF2, all of them were too strong. RPBE's error is mostly that of NH₃ and two alkanes, which it binds too weakly or not at all. In rev-vdW-DF2, 7 differences between them of over 0.2 eV (0.61 on average) were 25% off, and 100% had the right sign. So rev-vdW-DF2 missed our pass mark (0.2 eV and 25%, with differences under 50% off and 85% right in sign). Trends between faces are barely tested. No measured case had a halogen, a precursor or a large ligand, or was on Mo or a compound.", "In all 26 whole reactions that were checked against tabulated enthalpies (of metal halides, carbonyls and RuO₄), all four methods put the way from the gaseous precursor to the film too far uphill, by a mean 1.6 to 1.9 eV a molecule (47% to 57% of the mean size). Their spread doesn't show this error, and how it's shared among the steps is unknown.", "That check is of clean faces. Among spectators only two values were checked, water's binding among O on Ru and CO's barrier to burning among O on Rh (with 0.44 of a layer, against the measured 0.5), and the mean absolute error was 0.18 eV (20% of the mean size) in rev-vdW-DF2, 0.33 (37%) in r²SCAN+rVV10, 0.18 (21%) in optB88-vdW and 0.27 (30%) in RPBE. These are too few for a pass.", "A lower arrangement may exist. A fragment that is no step's reactant has seldom had such a start.", "Of 161 random states and tops on covered faces, a search twice as long from another seed found one lower by over 0.1 eV for 29 (18%), by 1.12 eV at most, and only a higher one for 25. It found one for 1 of the 2 that had none.", "In 14 random cases with no spin in the narrower cells, VASP's r²SCAN+rVV10 gave the saddles' heights over their two ends within 0.008 eV of this program's on average (1.0% of their mean size), and 0.04 eV at worst."], "search": "The learned potential PET-MAD relaxed 72 starts, and then 32 changes to the lowest. Some were set aside, as it bonded to a spectator (6 starts). Another learned potential relaxed the lowest again. DFT relaxed 5 of the proposed structures.", "reaction": "Ir(solid) + 3 CH4(g) → Ir(CH2CCH2)* + 4 H2(g)", "its_energy_eV": {"covered": {"rev-vdW-DF2": 4.8, "r²SCAN+rVV10": 5.22, "optB88-vdW": 4.67, "RPBE": 5.34, "range": "0.67 eV, 13% of their mean size (0.55 eV without RPBE)", "signs": "agree"}, "clean": {"rev-vdW-DF2": 3.74, "r²SCAN+rVV10": 3.99, "optB88-vdW": 3.69, "RPBE": 4.73}}, "rise_from_the_clean_face_eV": {"rev-vdW-DF2": 1.06, "r²SCAN+rVV10": 1.23, "optB88-vdW": 0.98, "RPBE": 0.61, "range": "0.62 eV, 64% of their mean size (0.25 eV without RPBE)", "signs": "agree"}, "in_rev-vdW-DF2": {"bonded": "Ir to 3 Ir; Ir to a spectator's N (×2)", "bonded_on_the_clean_face": "Ir to 3 Ir; C to 1 Ir (×2)", "bonds_to_the_slab_Å": {"Ir1–Ir(s)": [2.66, 2.81, 3.03]}, "own_bonds_Å": {"Ir1–C2": 2.13, "C2–H3": 1.1, "C2–H4": 1.09, "Ir1–C5": 2.05, "C2–C5": 1.41, "C5–C6": 1.32, "C6–H7": 1.09, "C6–H8": 1.09}, "bader_charge_e": 0.73, "bader_charges_e": {"Ir1": 0.77, "C2": -0.09, "H3": 0.07, "H4": 0.07, "C5": -0.24, "C6": 0.04, "H7": 0.05, "H8": 0.08}, "work_function_eV": {"the_layer_alone": 6.12, "with_it": 5.06}, "wavenumbers_cm-1": "49 50 68 70 150 174 249 330 436 477 537 728 882 899 962 995 1017 1383 1410 1734 2994 3028 3067 3115", "to_the_nearest_spectators_Å": ["Ir1–N(l) 1.87", "Ir1–N(l) 1.94", "H8–N(l) 2.77"], "structure_Å": "Ir1 0.00 0.00 2.15; C2 0.15 0.19 4.27; H3 0.12 1.23 4.59; H4 0.99 -0.39 4.67; C5 -1.03 -0.46 3.86; C6 -2.18 -1.07 4.11; H7 -2.53 -1.21 5.13; H8 -2.80 -1.46 3.30; Ir(s) -0.44 -1.63 -0.09; Ir(s) -1.89 0.80 -0.08; Ir(s) 0.91 0.88 -0.19; N(l) 0.89 -1.47 1.43; N(l) -0.49 1.61 1.18; N(l) -3.11 -3.06 1.06"}, "run_times": ["a search for a fragment's layers with the learned potential PET-MAD (116 atoms): 1,474 s on 16 vCPUs (AMD EPYC).", "anneals by molecular dynamics, and relaxations with a learned potential, and not DFT (102 atoms): 120 s on one shared H100.", "relaxations with a learned potential, and not DFT, 2 runs (102 to 110 atoms): 1 s each on one shared H100.", "rev-vdW-DF2 relaxation of a slab in our DFT code, 9 runs (102 to 110 atoms): 79 to 539 s each on 16 vCPUs (AMD EPYC, Intel Xeon).", "rev-vdW-DF2 single point on a slab in our DFT code, with a search for lower electronic states, 5 runs (102 to 110 atoms): 42 to 710 s each on 16 vCPUs (AMD EPYC).", "a search for a fragment's poses with the learned potential PET-MAD (104 atoms): 796 s on 16 vCPUs (AMD EPYC).", "a search for a fragment's poses among spectators with the learned potential PET-MAD (110 atoms): 459 s on 16 vCPUs (AMD EPYC).", "r²SCAN+rVV10 single point on a slab in our DFT code, with a search for lower electronic states, 2 runs (102 to 110 atoms): 360 to 633 s each on 16 vCPUs (Intel Xeon).", "optB88-vdW single point on a slab in our DFT code, with a search for lower electronic states, 2 runs (102 to 110 atoms): 102 to 207 s each on 16 vCPUs (AMD EPYC, Intel Xeon).", "RPBE single point on a slab in our DFT code, with a search for lower electronic states, 2 runs (102 to 110 atoms): 78 to 93 s each on 16 vCPUs (AMD EPYC).", "rev-vdW-DF2 force constants of an adsorbate by finite differences in our DFT code, 2 runs (110 atoms): 813 to 1,865 s each on 16 vCPUs (AMD EPYC, Intel Xeon)."]}